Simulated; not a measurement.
{"subject": "Diffusion of one Cl adatom on Al(100)", "series": ["Adatoms on Al(100), in which the adatom changes", "Cl adatoms on metals' fcc (100) faces, in which the substrate's metal changes"], "substrate": "The cell has Al₈₀ and one adatom, in 11.28 × 11.28 Å at 90°, and is 23.5 Å high. It was cut from the fcc crystal (a = 3.990 Å in r²SCAN+rVV10), with close-packed rows along x, and its lowest 32 atoms are held. The clean slab was relaxed in each semilocal method, also from one random shake, which found nothing lower by over 0.02 eV. No other reconstruction was tried, whatever the real face does.", "method": {"r²SCAN+rVV10": "Plane-wave PAW in the DFT code, with a cutoff of 450 eV (the middle of a smooth one), 3 × 3 k-points centred on Γ, Gaussian smearing of 0.15 eV extrapolated to zero, and a dipole correction. Sites and saddles were run without spin, unless a test of each found a lower magnetic state. Each site and saddle is converged to 0.03 eV/Å on DFT's own forces, and each saddle's DFT curvature along its path is negative or nearly zero, unless a doubt says otherwise. Forces had an SCF tolerance of 1e-6 eV an atom, which is looser than the default. Each energy had the default, and the program's search for lower electronic states.", "PBEsol": "Converged in the same way at its own lattice constant (+0.6%), with a cutoff of 420 eV. r²SCAN+rVV10's points didn't give its barriers, so it had a search of its own, from those paths.", "RPBE": "Converged in the same way at its own lattice constant (+1.9%), with a cutoff of 420 eV. r²SCAN+rVV10's points didn't give its barriers, so it had a search of its own, from those paths.", "search": "The learned potential PET-MAD-S v1.6.0, corrected to this case's 9 r²SCAN+rVV10 points, proposed the structures. From 4 unlike places it found 2 sites and traced 1 path between sites. Exchange with the surface's atoms isn't covered. Every energy here is DFT's, but which sites a saddle joins, and the stability of each point in other directions, rest on that corrected potential.", "left_out": "The energies have no zero-point or thermal part, and no spin–orbit coupling. The cell is neutral, and the surface has no defects but those named."}, "known_errors": ["Against 87 measured barriers on flat faces, mostly of metals, r²SCAN+rVV10's median error is 26% (0.08 eV), more often too high than too low, which misses our mark of 20%. Between cases that share an adatom or a substrate and differ by over 0.1 eV, it has the right order in 169 of 186 pairs, with a mean error of 47% of the mean difference. The measurements have errors too, and those of different laboratories sometimes differ severalfold. On the 67 that all three have, the median errors are 25% in r²SCAN+rVV10, 26% in PBEsol and 19% in RPBE.", "Against 26 measured adsorption energies of metal atoms, nearly all on metals, r²SCAN+rVV10's median error is 26% (0.53 eV; always guessing the measured median gives 15%), and it binds too strongly in 21. That misses our mark of 10%.", "A harder search from other starts, begun on another potential, was made for 24 random cases of this sort. It changed none of 31 barriers by over 0.03 eV, and 2 more had a value in only one of the searches. Rearranged structures are only met by chance, and it met one over 0.1 eV below the usual search's lowest in 1 of those cases. In one its lowest site was 1.6 eV (20%) higher.", "In 15 random cases on flat metals, two more layers with a finer k-mesh and more vacuum changed barriers by a mean of 0.01 eV (2% of their mean size) and at most 0.03 eV, and adsorption energies by a mean of 0.04 eV (1% or less of their mean size) and at most 0.14 eV. In 1 case the larger cell gave no barrier. In one more the two cells' lowest sites were unlike structures, 2.8 eV apart.", "In 11 random cases on flat metals, a wider cell changed barriers by a mean of 0.01 eV (3% of their mean size) and at most 0.07 eV, and adsorption energies by a mean of 0.04 eV (1% of their mean size) and at most 0.11 eV. In one more the two cells' lowest sites were unlike structures, 1.1 eV apart."], "meanings": "An adsorption energy is from the clean slab and the free atom, and is negative where the atom binds. A barrier for hopping is the highest saddle on the lowest route that was found from the adatom's lowest site to a copy of it, less that site's energy. A structure counts as rearranged, and not as a site, if an atom of the slab has left its place, or if the adatom lies over 2 Å below where it would touch the slab from above (by covalent radii).", "energies_eV": {"barrier for hopping, in the easiest direction": {"r²SCAN+rVV10": 0.049, "PBEsol": 0.092, "RPBE": 0.031}, "adsorption energy": {"r²SCAN+rVV10": -3.513, "PBEsol": -3.679, "RPBE": -3.149}}, "agreement_between_methods": ["The barrier for hopping spans 0.061 eV among these 3 methods, or 106% of their mean size.", "The adsorption energy spans 0.530 eV among these 3 methods, or 15% of their mean size.", "They agree on the sign of each energy that more than one of them gives."], "rates_per_second": {"about": "At 25, 100, 250 and 400 °C, for crossing one copy of that saddle from the site that its barrier counts from, by transition-state theory with no tunnelling or recrossing. Every method takes r²SCAN+rVV10's prefactors, which treat the adatom alone, on a held slab, as a quantum harmonic oscillator. The prefactors haven't been checked against measurements, and an error of 0.1 eV in a barrier changes a rate 49-fold at 25 °C and 5.6-fold at 400 °C.", "hopping, in the easiest direction": {"prefactor": "2.8e12, 2.8e12, 2.8e12, 2.8e12 (from vibrations of 2.6, 2.7 and 6.5 THz at the site, and 2.1 and 8.0 THz across the saddle)", "note": "The barrier is under 3 kT from 25 °C in r²SCAN+rVV10 and RPBE, and from 100 °C in PBEsol. The motion is then no longer by separate hops, and the rate is only a scale.", "r²SCAN+rVV10": "4.1e11, 6.0e11, 9.4e11, 1.2e12", "PBEsol": "7.7e10, 1.6e11, 3.6e11, 5.7e11", "RPBE": "8.3e11, 1.1e12, 1.4e12, 1.6e12", "fastest_over_slowest": "11, 6.7, 3.9, 2.9"}}, "routes_in_r²SCAN+rVV10": {"barrier for hopping, in the easiest direction": "Routes of this height span the whole plane. On the corrected potential one of them has 2 moves, of 1.4 and 1.4 Å, and advances by (-2.8, 0.0) Å."}, "sites_and_saddles_in_r²SCAN+rVV10": {"lowest site": {"place": "a bridge", "nearest_neighbours_A": "2 Al at 2.38", "height_over_the_clean_slab's_outermost_atom_A": 1.91, "most_displaced_atom_of_the_slab": "Al, by 0.10 Å", "adatom's_Hirshfeld_moment_muB": 0.0, "change_in_the_work_function_eV": 0.04, "atoms_around_the_adatom_A": "Cl 0.00 0.00 0.00; Al 1.49 0.00 -1.86; Al -1.50 0.00 -1.86; Al 1.43 -2.87 -1.94; Al 1.43 2.87 -1.94; Al -1.44 -2.87 -1.94; Al -1.44 2.87 -1.94; Al 0.00 -1.39 -3.88; Al 0.00 1.40 -3.88"}, "saddle of the hop": {"energy_over_the_lowest_site_eV": 0.049, "place": "0.6 Å from a bridge", "nearest_neighbours_A": "1 Al at 2.21", "height_over_the_clean_slab's_outermost_atom_A": 2.05, "most_displaced_atom_of_the_slab": "Al, by 0.12 Å", "adatom's_Hirshfeld_moment_muB": 0.0, "change_in_the_work_function_eV": 0.17, "adatom's_rough_share_of_the_motion_along_the_path": 0.94, "atoms_around_the_adatom_A": "Cl 0.00 0.00 0.00; Al 0.92 0.00 -2.01; Al -2.09 0.00 -2.03; Al 0.82 -2.90 -2.09; Al 0.82 2.90 -2.09; Al -2.02 -2.83 -2.06; Al -2.02 2.83 -2.06"}, "other site 1": {"energy_over_the_lowest_site_eV": 0.022, "place": "the site atop an atom", "nearest_neighbours_A": "1 Al at 2.17", "height_over_the_clean_slab's_outermost_atom_A": 2.22, "most_displaced_atom_of_the_slab": "Al, by 0.09 Å", "adatom's_Hirshfeld_moment_muB": 0.0, "change_in_the_work_function_eV": 0.28, "atoms_around_the_adatom_A": "Cl 0.00 0.00 0.00; Al 0.00 0.00 -2.17; Al -2.90 0.00 -2.25; Al 0.00 2.90 -2.25; Al 0.00 -2.90 -2.25; Al 2.91 0.00 -2.25"}}, "in_the_other_searches": {"PBEsol": {"lowest site": {"place": "a bridge", "nearest_neighbours_A": "2 Al at 2.39", "size_of_the_adatom's_moment_muB": 0.0}, "saddle of the easiest hop": {"place": "the site atop an atom", "nearest_neighbours_A": "1 Al at 2.17", "size_of_the_adatom's_moment_muB": 0.0}}, "RPBE": {"lowest site": {"place": "the site atop an atom", "nearest_neighbours_A": "1 Al at 2.20", "size_of_the_adatom's_moment_muB": 0.0}, "saddle of the easiest hop": {"place": "0.6 Å from a bridge", "nearest_neighbours_A": "1 Al at 2.25", "size_of_the_adatom's_moment_muB": 0.0}}}, "clean_surface": {"work_function_eV": {"r²SCAN+rVV10": 4.42, "PBEsol": 4.35, "RPBE": 4.24}}, "free_atom": {"moment_muB": {"r²SCAN+rVV10": 1.0, "PBEsol": 1.0, "RPBE": 1.0}}, "run_times": ["r²SCAN+rVV10 relaxation of a bulk metal in the DFT code (1 atoms): 7 s on 8 vCPUs (AMD EPYC).", "r²SCAN+rVV10 relaxation of a clean slab (80 atoms): 103 s on 16 vCPUs (AMD EPYC).", "search for sites and paths on the learned potential PET-MAD-S v1.6.0 (81 atoms): 132 s on 8 vCPUs (AMD EPYC).", "r²SCAN+rVV10 single points that steer the search in the DFT code, 2 runs (81 atoms): 35 to 115 s each on 16 vCPUs (AMD EPYC 9755, Intel Xeon 6975P-C).", "search for sites and paths on the learned potential PET-MAD-S v1.6.0, corrected to the DFT points so far, 6 runs (81 atoms): 105 to 250 s each on 8 vCPUs (AMD EPYC).", "r²SCAN+rVV10 points that settle a minimum, and its search for lower states, in the DFT code, 2 runs (81 atoms): 151 to 259 s each on 16 vCPUs (Intel Xeon).", "r²SCAN+rVV10 points that settle a saddle, and its search for lower states, in the DFT code (81 atoms): 213 s on 16 vCPUs (Intel Xeon).", "r²SCAN+rVV10 single point of a clean slab, with the search for lower states, in the DFT code (80 atoms): 111 s on 16 vCPUs (AMD EPYC).", "r²SCAN+rVV10 states of a free atom in the DFT code (1 atoms): 175 s on 8 vCPUs (AMD EPYC).", "r²SCAN+rVV10 single points for the adatom's vibrations in the DFT code, 2 runs (81 atoms): 132 to 161 s each on 16 vCPUs (AMD EPYC 9755).", "PBEsol relaxation of a bulk metal in the DFT code (1 atoms): 5 s on 8 vCPUs (AMD EPYC).", "PBEsol relaxation of a clean slab, 2 runs (80 atoms): 9 to 56 s each on 16 vCPUs (AMD EPYC).", "PBEsol single point of a clean slab, with the search for lower states, in the DFT code (80 atoms): 77 s on 16 vCPUs (AMD EPYC).", "PBEsol states of a free atom in the DFT code (1 atoms): 29 s on 8 vCPUs (AMD EPYC).", "PBEsol points that settle a minimum, and its search for lower states, in the DFT code, 2 runs (81 atoms): 107 to 122 s each on 16 vCPUs (Intel Xeon).", "PBEsol points that settle a saddle, and its search for lower states, in the DFT code (81 atoms): 127 s on 16 vCPUs (AMD EPYC).", "PBEsol single points that steer the search in the DFT code (81 atoms): 38 s on 16 vCPUs (AMD EPYC 9755).", "RPBE relaxation of a bulk metal in the DFT code (1 atoms): 6 s on 8 vCPUs (AMD EPYC).", "RPBE relaxation of a clean slab, 2 runs (80 atoms): 12 to 65 s each on 16 vCPUs (AMD EPYC).", "RPBE single point of a clean slab, with the search for lower states, in the DFT code (80 atoms): 87 s on 16 vCPUs (AMD EPYC).", "RPBE states of a free atom in the DFT code (1 atoms): 31 s on 8 vCPUs (AMD EPYC).", "RPBE points that settle a minimum, and its search for lower states, in the DFT code, 2 runs (81 atoms): 111 to 126 s each on 16 vCPUs (Intel Xeon).", "RPBE points that settle a saddle, and its search for lower states, in the DFT code (81 atoms): 91 s on 16 vCPUs (AMD EPYC).", "RPBE single points that steer the search in the DFT code (81 atoms): 16 s on 16 vCPUs (Intel Xeon 6975P-C)."]}